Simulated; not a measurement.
{"title": "A matched pair for the selective deposition of Ru: RuCp₂, with no inhibitor, on WC(0001) and on SiO₂", "precursor": "RuCp₂ [bis(cyclopentadienyl)ruthenium]", "co-reactant": "H₂ [hydrogen]", "series": ["Selective deposition: RuCp₂ [bis(cyclopentadienyl)ruthenium], with no inhibitor, on two surfaces. The first is each member in turn, and the second is amorphous SiO₂ with 4.1 OH per nm²", "Selective deposition: each precursor, with no inhibitor, on two surfaces. The first is bare WC(0001), ending in W, and the second is amorphous SiO₂ with 4.1 OH per nm²"], "method": "Plane-wave PAW DFT, on periodic slabs. Learned potentials quenched any glass and proposed the poses and paths, and r²SCAN+rVV10 refined the lowest, so it gives the structures, bond lengths and charges. The other functionals' energies are single points on those structures, with hybrids only where the slab has a gap. A lower pose or path may exist, and only a few sorts of first reaction were searched.", "known_errors": "Such calculations failed our test of whether they predict a measured selectivity. A kinetic rule, which we fixed beforehand, turned their energies into a call of growth on one surface, on the other, or with no selectivity. It was right for 22 of 50 published cases (44%), where always saying “no selectivity” is right for 25. Of the 25 selective cases it got 6 and had 3 backwards, and it called 9 of the other 25 selective. Where all the functionals agreed it was right for 19 of 38. On 24 further cases it got 11, as does that same guess. This tests the slabs, the energies and that rule together, and says nothing of any one energy's accuracy. The simpler comparisons of rates that are given here weren't tested themselves, and neither they nor the methods' agreement should be read as a forecast of whether or where a film grows. Each surface is one small, ideal patch, which is taken to stay as it is. A rate is that of the most reactive site that was found, however scarce, so a face with few such sites can seem as reactive as one with many. Steps, grain boundaries, dirt, later reactions, the precursor's decomposition in the gas and the growth of nuclei are left out, so a ratio of first steps' rates isn't a film's selectivity. This method's transition states missed our check against measurements: r²SCAN+rVV10 put 18 of 19, mostly of small molecules on silicon and metals, lower against the gas than experiments do, and was off by 0.38 eV on average (76% of their mean size, or 3.7 decades in a rate at 250 °C), and rev-vdW-DF2 by 0.30 eV (59%). A second check judged r²SCAN+rVV10's mean errors by pass marks that we fixed beforehand. Its measurements are mostly of small molecules, and its desorptions mostly of weakly bound ones, near 200 K. The 55 free-energy barriers to desorption from metals were 22% off, mostly too high, which passes, but is no better than guessing one value for all (rev-vdW-DF2 was 30% off, mostly too low, and misses). Without Au and Ag r²SCAN+rVV10's error is 32%, which would miss. The 31 on bare oxides and graphite were 18% off, which passes (rev-vdW-DF2 was 29% off, and misses). The 20 prefactors of desorption were 1.5 decades off, mostly too high, which only just passes, but is no better than guessing one value for all. The 16 free-energy barriers to a first reaction on metals were 26% off, mostly too low, which misses (rev-vdW-DF2 was 26% off, mostly too low, and misses). The 14 free-energy barriers to a layer's decomposition on metals were 51% off, mostly too high, which misses, and is no better than guessing one value for all (rev-vdW-DF2 was 50% off, and misses). The worst was four times too high, in a perfect layer that left its fragments no free site, and 3 more layers gave no value. The 10 chances that a precursor reacts at a collision were 4.2 decades off, too high in 8, which misses, and is no better than guessing one value for all (rev-vdW-DF2 was 4.0 decades off, too high in 8, and misses). About half of those references are our estimates from the dose that saturates a face, whereas the calculation is for its best site. The 12 chances that H₂ or CH₄ reacts at a collision with a metal were 1.6 decades off, too high in 12, which passes (rev-vdW-DF2 was 1.0 decades off, too high in 10, and passes). The 43 full layers' densities were 27% off, which misses. On metals the outcome was right for 42 of 43 molecules that react on heating, and 18 of 27 that leave whole, which misses. Another 5 of its slowest cases hadn't ended. No rate was checked for a precursor of Mo, Ru or Hf, on a native oxide, or for any precursor on a layer. The SiO₂ slab isn't in its lowest form. The values here count from the slab as it was prepared, unless they say otherwise.", "definitions": "Energies are electronic ones, in eV, with no zero-point term. A binding energy, a top and a reaction energy count from the surface and the molecule apart, and are negative where they lie lower. A reaction's top is its highest saddle, or what stands in for one, and its products may lie higher still. Its barrier is that top above the whole molecule's bound state, as it's given. No barrier was searched between that state and the gas or a path's start, so the desorption barrier is taken as the binding's size. A reaction's values are those of the site where its path was followed, and its product may lie lower at another. A table of the fastest reaction's rates takes each method's own fastest at each temperature. A star marks what is bound to the surface, and ·H a molecule or ligand that has taken up a hydrogen.", "rates": {"about": "Rates are by transition-state theory, from each named method's energies on r²SCAN+rVV10's structures, with a value for each temperature. The spread is the range of the methods' logarithms. rev-vdW-DF2 and optB88-vdW are close kin, so their agreement shows little. Gases are ideal, with their translation, rigid rotation, symmetry number and spin. Calculated vibrations are r²SCAN+rVV10's harmonic ones, of the whole molecule and of the surface's light atoms that it engages. A small imaginary one counts as real, and any under 50 cm⁻¹ is raised to that. Every site is taken to cover 0.2 nm², to match the calculated one, to ignore its neighbours and to trap each molecule that strikes it while it's empty. Desorption follows from that by detailed balance. “At once” marks a constant over kT/h, about 10¹³ s⁻¹, where this theory fails and no spread is given. A reaction's rate is how fast an unreacted site is converted for good, if that were its only reaction. A product can fall back until its by-product leaves, or until a further step uses it up, which is assumed to take a second. Only the time that a site spends unreacted is counted, so a rate can exceed that step's. An H atom that splits off an arriving molecule on a metal is assumed not to return. The rate includes the wait for a molecule, so it can't exceed the collisions, and methods that all reach that limit may still differ on the barrier. Tunnelling, other conformers and a weakly bound molecule's free gliding are left out, so the spread isn't the whole error. These are single steps on an ideal face, and not rates of growth.", "celsius": [150, 250, 350], "pressures_Pa": {"precursor": 10, "co-reactant": 100}}, "surfaces": {"WC(0001)": {"is": "bare WC(0001), ending in W", "work_function_eV": {"r²SCAN+rVV10": 5.17}}, "SiO₂": {"is": "amorphous SiO₂ with 4.1 OH per nm²", "note": "This is one patch of 1.5 nm² of one glass, whose sites differ from each other and from other patches'. It has strained small rings, and hollows about 5 Å deep.", "slab's_band_edges_from_the_vacuum_eV": {"r²SCAN+rVV10": {"highest_filled": -8.15, "lowest_empty": -1.93}, "HSE06-D3(BJ)": {"highest_filled": -9.09, "lowest_empty": -1.75}}}}, "precursor_on_the_clean_surfaces": {"WC(0001)": {"cell": "0.88 nm², 84 atoms before the gas, 3×3 k-points and 510 eV", "doubts": ["Some of these results are doubtful; see the notes after them."], "whole_molecule": {"shortest_distances_Å": {"its C to the face's W": 2.24, "its H to the face's W": 1.94, "its Ru to the face's W": 2.9}, "its_most_stretched_bond": "Ru–C, by 25%", "bader_charge_of_the_bound_molecule_e": -1.42, "binding_energy_eV": {"r²SCAN+rVV10": -2.34, "rev-vdW-DF2": -2.11, "optB88-vdW": -1.87, "spread": "0.47 eV (20%)"}, "vibrations": "calculated", "desorption": {"log10_prefactor_per_second_at_250_C": 18.6, "log10_rate_constant_per_second": {"r²SCAN+rVV10": [-10.7, -5.1, -1.3], "rev-vdW-DF2": [-8.0, -2.9, 0.5], "optB88-vdW": [-5.2, -0.6, 2.5], "spread": [5.5, 4.5, 3.8]}}}, "fastest_reaction_by_r²SCAN+rVV10_at_250_C": {"equation": "RuCp₂ → C₁₀H₉Ru* + H*, by C–H scission", "doubts": ["Some of these results are doubtful; see the notes after them."], "sort": "scission of one of its C–H bonds", "lengths_at_its_top_Å": {"C–H, parting": 1.21}, "bader_charge_of_the_gas's_atoms_at_its_end_e": -2.66, "barrier_eV": {"r²SCAN+rVV10": 0.46, "rev-vdW-DF2": 0.41, "optB88-vdW": 0.4, "spread": "0.06 eV (13%)"}, "top_eV": {"r²SCAN+rVV10": -1.88, "rev-vdW-DF2": -1.7, "optB88-vdW": -1.47, "spread": "0.41 eV (22%)"}, "reaction_energy_eV": {"r²SCAN+rVV10": -3.44, "rev-vdW-DF2": -3.21, "optB88-vdW": -2.94, "spread": "0.50 eV (15%)"}, "vibrations": "calculated", "log10_prefactor_per_second_at_250_C": 13.0, "notes_on_the_results": {"doubts": ["Its saddle is very loose, or another motion's.", "Its reaction energy is that of a lower form of the product, to which no way was calculated."]}}, "log10_rate_of_the_fastest_reaction_per_site_per_second": {"r²SCAN+rVV10": [4.2, 4.2, 4.1], "rev-vdW-DF2": [4.2, 4.2, 4.1], "optB88-vdW": [4.2, 4.2, 4.1], "spread": [0.0, 0.0, 0.0]}, "other_reactions": [{"equation": "RuCp₂ → Ru(C₅H₅)* + C₅H₅*", "notes_on_the_results": {"doubts": ["No path was found."]}}], "notes_on_the_results": {"doubts": ["The bound molecule has a bond far longer than in the gas (Ru–C, by 25%), so it's only loosely called whole.", "The lowest pose, at -3.30 eV in r²SCAN+rVV10, has one of the molecule's own bonds open. It isn't taken as the bound molecule, as a reaction's path opens such a bond on its way. That can be easy, and a molecule that settles in that pose is held more firmly, and may face higher barriers, than is given.", "No result was reached for scission of its Ru–C₅H₅ bond, which might be fast."]}}}, "co_reactant_on_the_clean_surface": {"WC(0001)": {"cell": "0.88 nm², 84 atoms before the gas, 3×3 k-points and 510 eV", "whole_molecule": {"shortest_distances_Å": {"its H to the face's W": 1.9}, "its_most_stretched_bond": "H–H, by 14%", "bader_charge_of_the_bound_molecule_e": -0.13, "binding_energy_eV": {"r²SCAN+rVV10": -0.54, "rev-vdW-DF2": -0.45, "optB88-vdW": -0.41, "spread": "0.13 eV (24%)"}, "vibrations": "calculated", "desorption": {"log10_prefactor_per_second_at_250_C": 14.5, "log10_rate_constant_per_second": {"r²SCAN+rVV10": [9.1, 10.2, 10.9], "rev-vdW-DF2": [10.1, 11.0, 11.5], "optB88-vdW": [10.7, 11.4, 11.9], "spread": [1.6, 1.2, 1.0]}}}, "fastest_reaction_by_r²SCAN+rVV10_at_250_C": {"equation": "H₂ → H* + H*", "doubts": ["Some of these results are doubtful; see the notes after them."], "sort": "scission of its H–H bond", "lengths_at_its_top_Å": {"H–H, parting": 1.17}, "bader_charge_of_the_gas's_atoms_at_its_end_e": -1.15, "barrier_eV": {"r²SCAN+rVV10": 0.18, "rev-vdW-DF2": 0.19, "optB88-vdW": 0.21, "spread": "0.03 eV (17%)"}, "top_eV": {"r²SCAN+rVV10": -0.35, "rev-vdW-DF2": -0.26, "optB88-vdW": -0.2, "spread": "0.15 eV (43%)"}, "reaction_energy_eV": {"r²SCAN+rVV10": -2.3, "rev-vdW-DF2": -2.0, "optB88-vdW": -1.91, "spread": "0.39 eV (17%)"}, "vibrations": "calculated", "log10_prefactor_per_second_at_250_C": 12.6, "notes_on_the_results": {"doubts": ["Its reaction energy is that of a lower form of the product, to which no way was calculated."]}}, "log10_rate_of_the_fastest_reaction_per_site_per_second": {"r²SCAN+rVV10": [6.3, 6.2, 6.1], "rev-vdW-DF2": [6.2, 6.1, 5.9], "optB88-vdW": [6.1, 5.9, 5.6], "spread": [0.2, 0.3, 0.5]}}}, "co_reactant_on_what_the_precursor_leaves_at_250_C": {"SiO₂": {"the_fragment": "It's the product of O–H* + RuCp₂ → O–Ru(C₅H₅)* + CpH. The fragment is taken as given. An atom that is called the face's may be the fragment's.", "cell": "1.45 nm², 111 atoms before the gas, 1×1 k-points and 540 eV", "whole_molecule": {"shortest_distances_Å": {"its H to the face's Ru": 1.76}, "its_most_stretched_bond": "H–H, by 13%", "bader_charge_of_the_bound_molecule_e": -0.02, "binding_energy_eV": {"r²SCAN+rVV10": -0.39, "rev-vdW-DF2": -0.32, "optB88-vdW": -0.32, "HSE06-D3(BJ)": -0.38, "ωB97M-V": -0.4, "spread": "0.08 eV (21%)"}, "vibrations": "calculated", "desorption": {"log10_prefactor_per_second_at_250_C": 15.2, "log10_rate_constant_per_second": {"r²SCAN+rVV10": [11.8, 12.4, 12.9], "rev-vdW-DF2": [12.6, "at once", "at once"], "optB88-vdW": [12.6, "at once", "at once"], "HSE06-D3(BJ)": [11.9, 12.5, 13.0], "ωB97M-V": [11.7, 12.3, 12.8], "spread": [0.9, null, null]}}}, "fastest_reaction_by_r²SCAN+rVV10_at_250_C": {"equation": "Ru(C₅H₅)* + H₂ → RuH* + CpH", "doubts": ["Some of these results are doubtful; see the notes after them."], "sort": "transfer of its hydrogen to the fragment's C₅H₅", "lengths_at_its_top_Å": {"H–H, parting": 3.1, "H–C, forming": 1.1, "Ru–H, forming": 1.58}, "barrier_eV": {"r²SCAN+rVV10": 1.33, "rev-vdW-DF2": 1.29, "optB88-vdW": 1.24, "HSE06-D3(BJ)": 1.42, "ωB97M-V": 1.52, "spread": "0.28 eV (21%)"}, "top_eV": {"r²SCAN+rVV10": 0.94, "rev-vdW-DF2": 0.97, "optB88-vdW": 0.92, "HSE06-D3(BJ)": 1.04, "ωB97M-V": 1.13, "spread": "0.21 eV (22%)"}, "reaction_energy_with_the_by_product_in_the_gas_eV": {"r²SCAN+rVV10": 4.0, "rev-vdW-DF2": 4.14, "optB88-vdW": 4.1, "HSE06-D3(BJ)": 3.87, "ωB97M-V": 3.74, "spread": "0.40 eV (10%)"}, "the_same_with_the_product_settled_to_a_lower_form_which_the_rates_do_not_use_eV": {"r²SCAN+rVV10": 2.6, "rev-vdW-DF2": 2.95, "optB88-vdW": 2.92, "HSE06-D3(BJ)": 2.49, "ωB97M-V": 2.49, "spread": "0.46 eV (18%)"}, "desorption_barrier_of_the_by_product_eV": {"r²SCAN+rVV10": 4.0, "rev-vdW-DF2": 4.05, "optB88-vdW": 4.04, "HSE06-D3(BJ)": 3.75, "ωB97M-V": 3.51, "spread": "0.54 eV (14%)"}, "vibrations": "calculated", "log10_prefactor_per_second_at_250_C": 12.4, "notes_on_the_results": {"doubts": ["By r²SCAN+rVV10 at 250 °C its product mostly falls back, so its rate rests on the assumed further step, and would be higher if that is quicker.", "Another proposed path, which might be lower, came to nothing in DFT."]}}, "log10_rate_of_the_fastest_reaction_per_site_per_second": {"r²SCAN+rVV10": [-12.3, -11.9, -11.7], "rev-vdW-DF2": [-13.2, -12.7, -12.3], "optB88-vdW": [-12.9, -12.4, -12.1], "HSE06-D3(BJ)": [-13.6, -12.9, -12.5], "ωB97M-V": [-15.0, -14.1, -13.5], "spread": [2.7, 2.2, 1.8]}, "other_reactions": [{"equation": "Ru(C₅H₅)* + H₂ → RuH(C₅H₅)* + H*, with that H on an atom that held the fragment", "r²SCAN+rVV10": {"top_eV": 0.51, "reaction_energy_eV": 0.4}, "notes_on_the_results": {"doubts": ["At 250 °C its product mostly falls back."]}}]}}, "comparison": {"about": "These are calculated steps on ideal slabs, and no forecast of whether or where a film grows, even where the methods agree. A rule that we built on such steps called 22 of 50 published cases of selective deposition rightly (44%), where always saying “no selectivity” gets 25. What follows comes from the same states as the rates above. The precursor's uptake is how often an empty site gains it for at least a second. Where the bound molecule stays that long, every collision is assumed to count, less any that a calculated saddle before that state turns back. Otherwise it's the collisions times the chance of its likeliest reaction that leaves its central atom there. It has a range where a product can fall back or carry that atom off, or where the whole molecule, if it ignored its neighbours, would fill most sites but leaves within a second, as the further step that uses that state up takes a second or no time. Where r²SCAN+rVV10 has a by-product leave within that second, its calculated exit is the further step, and gives no range.", "log10_of_the_precursor's_uptake_on_WC(0001)_over_that_on_SiO₂": {"r²SCAN+rVV10": ["12.3 to 17.2", 14.6, 12.2], "rev-vdW-DF2": ["13.1 to 17.4", 14.6, 12.2], "optB88-vdW": ["8.4 to 13.1", 11.6, 9.7], "spread": [4.7, 3.0, 2.5]}, "at_250_C": "By r²SCAN+rVV10, on WC(0001) the precursor binds by 2.3 eV and stays, and is assumed to be taken up at every collision, which is an upper limit, as any barrier on its way in is left out. On WC(0001) its bound state already has a bond far longer than in the gas, and so is partly reacted. On SiO₂ the precursor is taken up by reacting (O–H* + RuCp₂ → O–Ru(C₅H₅)* + CpH), at under 10^-10 s⁻¹. Its calculated uptake is at least tenfold faster on WC(0001) by all 3 methods."}, "run_times": {"about": "Measured hours of all the calculations that this pair draws on, most of which other records share. A card is a GPU.", "programs": ["dft", "dft", "PET-MAD-S 1.6.0", "simple-dftd3 1.7"], "r²SCAN+rVV10": {"core_hours": 824.35}, "rev-vdW-DF2": {"core_hours": 48.07}, "optB88-vdW": {"core_hours": 43.02}, "HSE06-D3(BJ)": {"core_hours": 29.04, "card_hours": 0.06}, "ωB97M-V": {"core_hours": 95.82, "card_hours": 0.15}, "searches, and other runs": {"core_hours": 212.31, "card_hours": 0.12}}}